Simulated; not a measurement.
{"formula": "Rb2Zn3S4", "space_group": "Ibam", "property": "Seebeck coefficient against doping and temperature", "of": {"carriers": "electrons"}, "method": {"name": "Boltzmann equation at a constant relaxation time, on HSE06's bands with spin–orbit coupling, as our own script fitted them to its levels and r²SCAN's", "program": "The DFT code and BoltzTraP2 26.3.1", "known_error": "In our only tests with gaps over 1 eV in r²SCAN, on three oxides and TiCoSb, whose gaps reach 2.2 eV, it fell short of all 14 measured coefficients, typically by a third."}, "notes": ["BoltzTraP2 interpolated the bands from 140 k-points that symmetry leaves distinct, and misses further points near the edges by about 3 meV.", "Each mass is that of one parabolic band with as many electrons and the same conductivity or Seebeck coefficient.", "The values without an axis are for grains of all orientations side by side.", "While one sign of carrier conducts, the coefficient depends on how the relaxation time changes with energy, and not on its length. The second set of values has scattering in proportion to the density of states, which in doped crystals missed measurements by more, nearly always falling short, and sometimes had the wrong sign.", "Doping only moves the Fermi level in the static crystal's bands, which is crude at 10²¹ per cm³. Phonon drag and polarons are left out, and whether the crystal can be so doped or so heated isn't calculated.", "The remaining notes are on the crystal's structure and ground state.", "The gap in r²SCAN is typically 20 to 30% too narrow, by our tests."], "caution": "Some of these results are doubtful; see the notes after them.", "values": {"net_doping_per_cm3": [1e+18, 1e+19, 1e+20, 1e+21], "seebeck_coefficient_microvolt_per_K": {"300 K": [-322, -144, -37, null], "600 K": [-413, -222, -76, null], "900 K": [-468, -274, -112, null]}, "seebeck_coefficient_with_scattering_by_density_of_states_microvolt_per_K": {"300 K": [-273, -105, -17, null], "600 K": [-362, -175, -42, null], "900 K": [-414, -222, -69, null]}, "seebeck_coefficient_by_axis_microvolt_per_K": {"a": {"300 K": [-322, -143, -38, null], "600 K": [-413, -222, -78, null], "900 K": [-469, -275, -115, null]}, "b": {"300 K": [-322, -144, -36, null], "600 K": [-413, -222, -74, null], "900 K": [-467, -273, -109, null]}, "c": {"300 K": [-323, -144, -38, null], "600 K": [-414, -223, -77, null], "900 K": [-469, -275, -111, null]}}, "conductivity_over_relaxation_time_1e18_per_ohm_m_s": {"300 K": [0.1, 1.0, 9.0, null], "600 K": [0.1, 0.98, 8.8, null], "900 K": [0.096, 0.95, 8.7, null]}, "conductivity_over_relaxation_time_by_axis_1e18_per_ohm_m_s": {"a": {"300 K": [0.11, 1.0, 9.1, null], "600 K": [0.1, 1.0, 9.0, null], "900 K": [0.098, 0.97, 9.0, null]}, "b": {"300 K": [0.1, 1.0, 9.0, null], "600 K": [0.099, 0.98, 8.8, null], "900 K": [0.095, 0.94, 8.6, null]}, "c": {"300 K": [0.1, 0.99, 8.9, null], "600 K": [0.097, 0.96, 8.7, null], "900 K": [0.094, 0.93, 8.6, null]}}, "fermi_level_above_the_conduction_band_bottom_eV": {"300 K": [-0.03, 0.05, 0.27, null], "600 K": [-0.12, 0.02, 0.26, null], "900 K": [-0.23, -0.04, 0.25, null]}, "conductivity_mass_in_electron_masses": {"300 K": [0.27, 0.28, 0.31, null], "600 K": [0.28, 0.29, 0.32, null], "900 K": [0.29, 0.3, 0.32, null]}, "seebeck_mass_in_electron_masses": {"300 K": [0.26, 0.27, 0.27, null], "600 K": [0.27, 0.27, 0.28, null], "900 K": [0.27, 0.28, 0.3, null]}, "highest_power_factor_over_relaxation_time_1e10_W_per_m_K2_s": {"300 K": 2.1, "600 K": 5.8, "900 K": 11}, "doping_at_that_power_factor_per_cm3": {"300 K": 1e+19, "600 K": 3e+19, "900 K": 2e+20}, "seebeck_coefficient_at_that_power_factor_microvolt_per_K": {"300 K": -129, "600 K": -136, "900 K": -83}, "with_a_coefficient_of_at_least_100_microvolt_per_K": {"highest_power_factor_over_relaxation_time_1e10_W_per_m_K2_s": {"900 K": 11}, "doping_at_that_power_factor_per_cm3": {"900 K": 1e+20}, "seebeck_coefficient_at_that_power_factor_microvolt_per_K": {"900 K": -101}}, "gap_of_these_bands_eV": 3.81}, "structure": {"cell": {"a": 5.747, "b": 11.108, "c": 13.54}, "sites": [["Rb", "8j", 0.2337, 0.379, 0], ["Zn", "4a", 0, 0, 0.25], ["Zn", "8g", 0, 0.2754, 0.25], ["S", "16k", 0.2218, 0.1326, 0.1517]], "relaxed_in": "r²SCAN", "starting_structure": "a calculated one from the Materials Project"}, "ground_state": {"method": "r²SCAN", "program": "dft", "energy_above_hull_meV_per_atom": 0, "magnetic_order": "none"}, "notes_on_the_results": {"notes": ["The bands are r²SCAN's, corrected by a fit to HSE06's own levels at 36 k-points. Near the edges the fit misses a point that is left out of it by about 4 meV, on average.", "The bands have a gap of 3.81 eV, against a gap of 3.27 eV in r²SCAN with spin–orbit coupling.", "Within 0.3 eV of their bottom, the conduction bands have minima at Γ (one valley).", "A null Seebeck coefficient at one doping is where the Fermi level would lie over 0.5 eV beyond the gap, which wasn't calculated.", "The highest power factor is sought among the dopings of 10¹⁷ to 10²¹ per cm³ that give the coefficient the carriers' own sign, and leave the Fermi level within 0.5 eV of the gap. At 900 K its coefficient is under 100 μV/K in size, so the carriers' own conduction of heat would leave a poor thermoelectric."]}, "run_times": {"this_property": ["r²SCAN+SOC single point with band energies, 6 runs (18 atoms, 24 k-points): from 23 s (bands at 6 k-points) to 1.8 min (bands at 54 k-points) on 16 vCPUs (Intel Xeon), summing to 5.2 min.", "Gaussian-process model of a hybrid's correction to the bands, 3 runs: 1 s each on 4 vCPUs (AMD EPYC), summing to 3 s.", "HSE06+SOC single point with band energies, 3 runs (18 atoms, 12 k-points, light settings): from 2.0 min (bands at 12 k-points) to 3.0 min (bands at 9 k-points) on 32 vCPUs (Intel Xeon), summing to 7.1 min.", "BoltzTraP2, band interpolation and Boltzmann transport (18 atoms, 15 bands, 140 irreducible k-points): 6 s on 4 vCPUs (AMD EPYC).", "BoltzTraP2, band interpolation and search for valleys (18 atoms, 15 bands, 140 irreducible k-points): 2 s on 4 vCPUs (AMD EPYC).", "Together these used 5.2 vCPU-hours."]}}